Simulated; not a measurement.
{"formula": "Fe4Ti2O9", "space_group": "P1", "property": "magnetic ground state among collinear orders", "method": {"name": "r²SCAN+U (U = 2.5 eV on Fe and 1.4 eV on Ti)", "program": "dft", "known_error": "On oxides and halides with a U in our tests, it told rightly whether a magnet has a net moment or is an antiferromagnet in 158 of 184, missed measured ordered moments by 0.3 μB on average, and gave an order to 10 of 11 that really have none. Its competing phases and elements may have used any of our builds. Put on one zero, their energies agreed within 0.13 meV per atom in nine of ten, but about one magnetic run in fifty ended in another state."}, "notes": ["The moments are spins alone, and a site's is that within a sphere whose radius is about 0.4 of its atom's shortest bond.", "A label such as Fe1 counts that element's sites, in the structure's order.", "In our tests on oxides, the gap in r²SCAN with a U missed measured ones by 0.5 eV on average, and was about as often too wide as too narrow."], "caution": "Some of these results are doubtful; see the notes after them.", "structure": {"cell": {"a": 5.512, "b": 7.434, "c": 8.841, "alpha": 112.78, "beta": 105.92, "gamma": 95.39}, "sites": [["Fe", "1a", 0, 0, 0], ["Fe", "1a", -0.0059, 0.4898, -0.0042], ["Fe", "1a", 0.2356, 0.3781, 0.3366], ["Fe", "1a", 0.3099, 0.3333, 0.6602], ["Fe", "1a", 0.3254, 0.8326, 0.6694], ["Fe", "1a", 0.6575, 0.171, 0.3388], ["Fe", "1a", 0.6618, 0.6636, 0.3334], ["Fe", "1a", 0.8951, 0.0407, 0.6641], ["Ti", "1a", 0.2423, 0.8722, 0.3343], ["Ti", "1a", 0.5787, 0.7113, 0.0077], ["Ti", "1a", 0.5831, 0.2167, 0.0027], ["Ti", "1a", 0.8947, 0.5385, 0.6635], ["O", "1a", 0.0059, 0.3316, 0.7619], ["O", "1a", 0.0168, 0.3586, 0.4834], ["O", "1a", 0.2097, 0.0357, 0.5546], ["O", "1a", 0.2314, 0.046, 0.8742], ["O", "1a", 0.2309, 0.0564, 0.2342], ["O", "1a", 0.3268, 0.6469, 0.783], ["O", "1a", 0.3357, 0.6787, 0.4387], ["O", "1a", 0.362, 0.6856, 0.1286], ["O", "1a", 0.5522, 0.3624, 0.2161], ["O", "1a", 0.5587, 0.3929, 0.5541], ["O", "1a", 0.5584, 0.3981, 0.9009], ["O", "1a", 0.6437, 0.9737, 0.439], ["O", "1a", 0.6684, 0.9846, 0.0867], ["O", "1a", 0.674, 0.0048, 0.7929], ["O", "1a", 0.878, 0.7069, 0.888], ["O", "1a", 0.9037, 0.712, 0.197], ["O", "1a", 0.9223, 0.7397, 0.5837], ["O", "1a", 0.965, 0.2839, 0.0941]], "relaxed_in": "r²SCAN+U (U = 2.5 eV on Fe and 1.4 eV on Ti)", "starting_structure": "a calculated one from the Materials Project"}, "values": {"magnetic_order": "ferrimagnetic", "kind_of_order_is_decided_in_this_method": true, "net_moment_μB_per_formula_unit": 5.0, "magnetisation_T": 0.37, "site_moments_μB": {"Fe1": 3.92, "Fe2": -3.33, "Fe3": 3.44, "Fe4": 3.9, "Fe5": -3.88, "Fe6": -3.34, "Fe7": 3.39, "Fe8": 3.89, "Ti1": 0.05, "Ti3": 0.06, "Ti4": 0.07, "O1": 0.14, "O2": 0.12, "O3": 0.07, "O4": 0.08, "O5": 0.11, "O7": -0.06, "O10": 0.08, "O11": 0.04, "O12": 0.13, "O13": 0.05, "O14": 0.07, "O15": 0.08, "O18": 0.1}, "list_of_orders": [{"order": "the ground state's order (spins opposed in all of the Fe3–Fe6 pairs at 2.90 Å, all of the Fe5–Fe8 pairs at 2.95 Å, none of the Fe4–Fe8 pairs at 3.01 Å, none of the Fe7–Fe8 pairs at 3.01 Å, all of the Fe2–Fe3 pairs at 3.34 Å, all of the Fe1–Fe2 pairs at 3.71 Å and all of the Fe5–Fe7 pairs at 3.80 Å)", "energy_meV_per_magnetic_atom": -73}, {"order": "spins opposed in all of the Fe3–Fe6 pairs at 2.90 Å, all of the Fe5–Fe8 pairs at 2.95 Å, none of the Fe4–Fe8 pairs at 3.01 Å, all of the Fe7–Fe8 pairs at 3.01 Å, all of the Fe2–Fe3 pairs at 3.34 Å, all of the Fe1–Fe2 pairs at 3.71 Å and none of the Fe5–Fe7 pairs at 3.80 Å", "energy_meV_per_magnetic_atom": -62}, {"order": "spins opposed in none of the Fe3–Fe6 pairs at 2.90 Å, none of the Fe5–Fe8 pairs at 2.95 Å, none of the Fe4–Fe8 pairs at 3.01 Å, none of the Fe7–Fe8 pairs at 3.01 Å, all of the Fe2–Fe3 pairs at 3.34 Å, all of the Fe1–Fe2 pairs at 3.71 Å and all of the Fe5–Fe7 pairs at 3.80 Å", "energy_meV_per_magnetic_atom": -55}, {"order": "parallel spins", "energy_meV_per_magnetic_atom": 0}]}, "ground_state": {"method": "r²SCAN+U", "program": "dft", "energy_above_hull_meV_per_atom": 35}, "notes_on_the_results": {"notes": ["By their coarse meshes of k-points, the list's energies can be several meV off.", "Spins are opposed in all of the Fe3–Fe6 pairs at 2.91 Å and in none of the Fe3–Fe4 pairs at 2.93 Å.", "This is the lowest state found from 54 collinear starts. The list's distances and energies, per Fe, are from rougher runs with fewer k-points, on the structure relaxed from parallel spins. With the two compared states relaxed and with the full k-points, this state lies 80 meV per Fe below parallel spins. The list leaves out further states, from −51 up.", "The electrons with a U may settle in several states, and this is the lowest that a search found in this cell."]}}